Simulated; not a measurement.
{"formula": "Y3AgZn", "space_group": "Cmcm", "property": "relaxed structure and formation energy", "method": {"name": "r²SCAN", "program": "dft", "known_error": "On alloys and other crystals with few anions or none in our tests, it missed measured formation enthalpies by 0.05 eV per atom and volumes by 1.5% on average. Its competing phases and elements may have used any of our builds. Put on one zero, their energies agreed within 0.13 meV per atom in nine of ten, but about one magnetic run in fifty ended in another state."}, "notes": ["A learned potential took the relaxation's first steps, and DFT finished it. No distortion of lower symmetry was looked for, except any that an order of spins or orbitals brings, so the crystal may be unstable against one.", "The hull is built from a list of measured and predicted phases of these elements, in the same method. Most of those were relaxed by a learned potential and then loosely by DFT, which in a few left the potential's cell as it was.", "In our tests the cohesive energies of 22 transition metals missed by 0.4 eV per atom on average, and a compound carries its elements' errors in proportion.", "The states at the Fermi level are averaged over about 0.1 eV.", "A label such as Y1 counts that element's sites, in the structure's order.", "The formation energy is relative to hcp Y (ferromagnetic in r²SCAN, unlike the real metal; the moments lower that metal by about 40 meV per Y atom), fcc Ag and hcp Zn.", "Our list of phases has no other structure of this formula, so none was compared.", "r²SCAN can give a metal moments that are too large, or that the real one lacks, and can choose the wrong order."], "structure": {"cell": {"a": 5.135, "b": 19.48, "c": 5.082}, "sites": [["Y", "4c", 0, 0.0661, 0.25], ["Y", "4c", 0, 0.2492, 0.25], ["Y", "4c", 0, 0.4322, 0.25], ["Ag", "4c", 0, 0.6585, 0.25], ["Zn", "4c", 0, 0.8439, 0.25]], "relaxed_in": "r²SCAN", "before_relaxation": {"source": "a calculated one from the Alexandria database", "space_group": "Cmcm", "cell": {"a": 5.117, "b": 19.52, "c": 5.119}, "sites": [["Y", "4c", 0, 0.065, 0.25], ["Y", "4c", 0, 0.2491, 0.25], ["Y", "4c", 0, 0.4325, 0.25], ["Ag", "4c", 0, 0.6599, 0.25], ["Zn", "4c", 0, 0.844, 0.25]]}}, "values": {"formation_energy_eV_per_atom": -0.267, "energy_above_hull_meV_per_atom": 26, "cohesive_energy_eV_per_atom": 3.61, "band_gap_eV": 0.0, "states_at_fermi_level_per_eV_per_atom": 0.74, "unenhanced_sommerfeld_coefficient_mJ_per_K2_per_mol_of_atoms": 1.73, "density_g_per_cm3": 5.75, "volume_Å3_per_atom": 25.42, "magnetic_order": "antiferromagnetic", "kind_of_order_is_decided_in_this_method": true, "net_moment_μB_per_formula_unit": 0.0, "dimensions_of_bonding": 3, "is_polar": false, "nearest_neighbours_Å": {"Y–Ag": 3.09, "Y–Zn": 3.09}, "neighbours": {"Y1": "2 Zn at 3.09 Å, 2 Ag at 3.14 Å and 9 Y at 3.57 to 3.66 Å", "Y2": "4 Ag (2 at 3.11 and 2 at 3.12 Å), 4 Zn (2 at 3.12 and 2 at 3.16 Å) and 6 Y (1 at 3.56, 1 at 3.57 and 4 at 3.61 Å)", "Y3": "2 Zn at 3.09 Å, 2 Ag at 3.09 Å and 9 Y at 3.56 to 3.67 Å", "Ag": "8 Y at 3.09 to 3.14 Å [cube]", "Zn": "8 Y (4 at 3.09, 2 at 3.12 and 2 at 3.16 Å)"}, "shortest_distances_of_other_pairs_Å": {"Ag–Zn": 3.61}, "lowest_mixture_of_other_formulas": [{"formula": "Y2Zn", "space_group": "Pnma", "share_of_atoms": 0.6, "formation_energy_eV_per_atom": -0.273, "structure_is_from": "OQMD"}, {"formula": "YAg", "space_group": "Pm-3m", "share_of_atoms": 0.4, "formation_energy_eV_per_atom": -0.323, "structure_is_from": "the Materials Project"}], "energy_above_that_mixture_meV_per_atom": 26}, "run_times": {"relaxation_and_ground_state": ["The learned potential PET-MAD, first guess at the structure, which DFT may not use (10 atoms): 15 s on 4 vCPUs (AMD EPYC).", "r²SCAN single point, 10 runs (10 atoms): from 12 s (128 k-points, light settings) to 49 s (128 k-points, spin-polarised, light settings) on 4 vCPUs (AMD EPYC), summing to 5.2 min.", "r²SCAN single point, 18 runs (spin-polarised): from 19 s (20 atoms, 64 k-points, light settings) to 54 s (20 atoms, 96 k-points, light settings) on 16 vCPUs (AMD EPYC), summing to 9.8 min.", "r²SCAN relaxation, 5 runs (spin-polarised): from 27 s (10 atoms, 144 k-points, 5 steps) to 2.0 min (20 atoms, 80 k-points, 4 steps) on 16 vCPUs (AMD EPYC), summing to 7.0 min.", "r²SCAN single point with band energies (20 atoms, 192 k-points, bands at 96 k-points, spin-polarised): 2.5 min on 16 vCPUs (AMD EPYC).", "Together these used 5.5 vCPU-hours."]}}